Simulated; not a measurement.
{"formula": "Hf5FeRh4", "space_group": "P4/mmm", "property": "magnetic ground state among collinear orders", "method": {"name": "r²SCAN", "program": "dft", "known_error": "On metals of V to Ni other than oxides and halides in our tests, it told rightly whether a magnet has a net moment or is an antiferromagnet in 82 of 96, made strong magnets' net moments 14% too large on average, and gave moments to 13 of 22 that have no magnetic order. Its competing phases and elements may have used any of our builds. Put on one zero, their energies agreed within 0.13 meV per atom in nine of ten, but about one magnetic run in fifty ended in another state."}, "notes": ["The moments are spins alone, and a site's is that within a sphere whose radius is about 0.4 of its atom's shortest bond.", "A label such as Hf3 counts that element's sites, in the structure's order.", "The values with spin–orbit coupling rest on a further run, with no atom moved and the spins started along c. All the others leave it out.", "r²SCAN puts the magnetic metals Cr, Fe and Co too low in energy beside many of their compounds, so one that has been made can seem unstable, most of all where that element is among its competing phases.", "Plain r²SCAN's moments in the antiferromagnetic metals that we tested were about right where the measured ones are large, but 1 to 2 μB too high where those are about 2 μB or less. Plain r²SCAN also gives moments, small or large, to many metals that have no magnetic order."], "caution": "Some of these results are doubtful; see the notes after them.", "values": {"magnetic_order": "antiferromagnetic", "kind_of_order_is_decided_in_this_method": true, "net_moment_μB_per_formula_unit": 0.0, "site_moments_μB": {"Hf3": [0.21, -0.21], "Fe": [1.76, -1.76], "Rh1": [0.04, -0.04], "Rh2": [0.12, -0.12]}, "with_spin_orbit": {"sizes_of_spin_moments_μB": {"Hf": {"from": 0.0, "to": 0.2}, "Fe": 1.75, "Rh": {"from": 0.1, "to": 0.27}}}, "without_it_on_the_same_k_points": {"sizes_of_spin_moments_μB": {"Hf": {"from": 0.0, "to": 0.2}, "Fe": 1.74, "Rh": {"from": 0.1, "to": 0.28}}}, "list_of_orders_from_another_structure_or_filling": [{"order": "parallel spins, with some smaller moments reversed", "energy_meV_per_magnetic_atom": 0}, {"order": "the ground state's order (spins opposed in none of the Fe–Fe pairs at 3.19 Å, none at 4.52 Å and all at 16.60 Å)", "energy_meV_per_magnetic_atom": 9.7}, {"order": "spins opposed in 1/4 of the Fe–Fe pairs at 3.19 Å, half at 4.52 Å and none at 16.60 Å", "energy_meV_per_magnetic_atom": 76}, {"order": "spins opposed in half of the Fe–Fe pairs at 3.19 Å, all at 4.52 Å and none at 16.60 Å", "energy_meV_per_magnetic_atom": 76}, {"order": "spins opposed in all of the Fe–Fe pairs at 3.19 Å, none at 4.52 Å and none at 16.60 Å (1.4 μB on Fe)", "energy_meV_per_magnetic_atom": 155}]}, "structure": {"cell": {"a": 3.248, "c": 16.084}, "sites": [["Hf", "1a", 0, 0, 0], ["Hf", "2g", 0, 0, 0.2016], ["Hf", "2g", 0, 0, 0.4047], ["Fe", "1d", 0.5, 0.5, 0.5], ["Rh", "2h", 0.5, 0.5, 0.1001], ["Rh", "2h", 0.5, 0.5, 0.2984]], "relaxed_in": "r²SCAN", "starting_structure": "a calculated one from the Alexandria database"}, "ground_state": {"method": "r²SCAN", "program": "dft", "energy_above_hull_meV_per_atom": 49}, "notes_on_the_results": {"notes": ["By their coarse meshes of k-points, the list's energies can be several meV off.", "The runs in the list of orders had another structure, spin state or filling of the orbitals than the ground state, so their energies don't measure the coupling of its spins.", "Spins are parallel out to 14.53 Å, and opposed in all of the Fe–Fe pairs at 16.08 Å and in none at 16.24 Å. The spins form alternating (001) layers, 16.1 Å apart.", "This is the lowest state found from 14 collinear starts. The list's distances and energies, per Fe, are from rougher runs with fewer k-points, on the structure to which parallel spins first relaxed. With the two compared states relaxed and with the full k-points, this state lies 7.3 meV per Fe below parallel spins. The list leaves out further states, from +87 up.", "This order ends lower than in the list, after a relaxation that strains the crystal by up to 3.2% and shifts atoms by up to 0.07 Å.", "Parallel spins gain 32 meV per Fe when they are relaxed from this order's own structure. The comparison of the orders is with that state, on a finer k-mesh than the other final runs', on whose own mesh it lies 6.2 meV per Fe above this one."]}}